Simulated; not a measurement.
{"formula": "Ca2BiScO6", "space_group": "P2_1/c", "property": "Seebeck coefficient against doping and temperature", "of": {"carriers": "electrons"}, "method": {"name": "Boltzmann equation at a constant relaxation time, on HSE06's bands with spin–orbit coupling, as our own script fitted them to its levels and r²SCAN's", "program": "The DFT code and BoltzTraP2 26.3.1", "known_error": "In our only tests with gaps over 1 eV in r²SCAN, on three oxides and TiCoSb, whose gaps reach 2.2 eV, it fell short of all 14 measured coefficients, typically by a third."}, "notes": ["BoltzTraP2 interpolated the bands from 232 k-points that symmetry leaves distinct, and misses further points near the edges by about 3 meV.", "Each mass is that of one parabolic band with as many electrons and the same conductivity or Seebeck coefficient.", "The values without an axis are for grains of all orientations side by side. In so low a symmetry the axes are the conductivity's principal ones, which are found anew at each doping and temperature.", "While one sign of carrier conducts, the coefficient depends on how the relaxation time changes with energy, and not on its length. The second set of values has scattering in proportion to the density of states, which in doped crystals missed measurements by more, nearly always falling short, and sometimes had the wrong sign.", "Doping only moves the Fermi level in the static crystal's bands, which is crude at 10²¹ per cm³. Phonon drag and polarons are left out, and whether the crystal can be so doped or so heated isn't calculated.", "The remaining notes are on the crystal's structure and ground state.", "The gap in r²SCAN is typically 20 to 30% too narrow, by our tests."], "structure": {"cell": {"a": 5.57, "b": 5.769, "c": 9.739, "beta": 124.76}, "sites": [["Ca", "4e", 0.2655, 0.0553, 0.7502], ["Bi", "2a", 0, 0, 0], ["Sc", "2d", 0.5, 0, 0.5], ["O", "4e", 0.1396, 0.0437, 0.2495], ["O", "4e", 0.2542, 0.7001, 0.0583], ["O", "4e", 0.3605, 0.2, 0.0573]], "relaxed_in": "r²SCAN", "starting_structure": "a calculated one from the Alexandria database"}, "values": {"net_doping_per_cm3": [1e+18, 1e+19, 1e+20, 1e+21], "seebeck_coefficient_microvolt_per_K": {"300 K": [-461, -268, -118, -52], "600 K": [-593, -397, -221, -99], "900 K": [-676, -478, -290, -134]}, "seebeck_coefficient_with_scattering_by_density_of_states_microvolt_per_K": {"300 K": [-400, -209, -49, -14], "600 K": [-494, -297, -118, -30], "900 K": [-562, -365, -177, -51]}, "seebeck_coefficient_by_axis_microvolt_per_K": {"best conducting": {"300 K": [-462, -269, -118, -53], "600 K": [-592, -396, -220, -99], "900 K": [-673, -476, -287, -131]}, "second": {"300 K": [-459, -266, -114, -49], "600 K": [-586, -390, -214, -95], "900 K": [-668, -471, -283, -131]}, "third": {"300 K": [-463, -270, -125, -55], "600 K": [-603, -408, -232, -104], "900 K": [-688, -490, -301, -141]}}, "conductivity_over_relaxation_time_1e18_per_ohm_m_s": {"300 K": [0.037, 0.37, 3.5, 29], "600 K": [0.034, 0.34, 3.3, 27], "900 K": [0.03, 0.3, 2.9, 25]}, "conductivity_over_relaxation_time_by_axis_1e18_per_ohm_m_s": {"best conducting": {"300 K": [0.043, 0.42, 4.1, 32], "600 K": [0.039, 0.39, 3.7, 30], "900 K": [0.034, 0.34, 3.3, 28]}, "second": {"300 K": [0.042, 0.41, 3.8, 28], "600 K": [0.036, 0.36, 3.4, 27], "900 K": [0.031, 0.31, 3.0, 24]}, "third": {"300 K": [0.028, 0.27, 2.7, 25], "600 K": [0.026, 0.26, 2.6, 24], "900 K": [0.025, 0.25, 2.4, 22]}}, "fermi_level_above_the_conduction_band_bottom_eV": {"300 K": [-0.07, -0.01, 0.09, 0.28], "600 K": [-0.21, -0.09, 0.05, 0.26], "900 K": [-0.38, -0.2, -0.01, 0.23]}, "conductivity_mass_in_electron_masses": {"300 K": [0.76, 0.76, 0.8, 0.99], "600 K": [0.83, 0.83, 0.87, 1.0], "900 K": [0.94, 0.94, 0.96, 1.1]}, "seebeck_mass_in_electron_masses": {"300 K": [0.78, 0.79, 0.96, 1.8], "600 K": [1.1, 1.1, 1.2, 1.8], "900 K": [1.4, 1.4, 1.4, 1.7]}, "highest_power_factor_over_relaxation_time_1e10_W_per_m_K2_s": {"300 K": 8.3, "600 K": 27, "900 K": 45}, "doping_at_that_power_factor_per_cm3": {"300 K": 5e+20, "600 K": 9e+20, "900 K": 9e+20}, "seebeck_coefficient_at_that_power_factor_microvolt_per_K": {"300 K": -70, "600 K": -106, "900 K": -139}, "with_a_coefficient_of_at_least_100_microvolt_per_K": {"highest_power_factor_over_relaxation_time_1e10_W_per_m_K2_s": {"300 K": 6.3}, "doping_at_that_power_factor_per_cm3": {"300 K": 2e+20}, "seebeck_coefficient_at_that_power_factor_microvolt_per_K": {"300 K": -100}}, "gap_of_these_bands_eV": 3.76}, "ground_state": {"method": "r²SCAN", "program": "dft", "energy_above_hull_meV_per_atom": 0, "magnetic_order": "none"}, "notes_on_the_results": {"notes": ["The bands are r²SCAN's, corrected by a fit to HSE06's own levels at 50 k-points. Near the edges the fit misses a point that is left out of it by about 10 meV, on average.", "The bands have a gap of 3.76 eV, against a gap of 2.72 eV in r²SCAN with spin–orbit coupling.", "Within 0.3 eV of their bottom, the conduction bands have minima at Γ (one valley) and at the zone-boundary point k = (0.5, 0.5, −0.5) (one valley, shared by 2 bands, 0.13 eV higher). Here k is in the reciprocal axes of the conventional cell. Near the valence band's top the fit misses one of HSE06's own levels by 28 meV. Valleys with a barrier of under 15 meV between them count as one.", "The highest power factor is sought among the dopings of 10¹⁷ to 10²¹ per cm³ that give the coefficient the carriers' own sign, and leave the Fermi level within 0.5 eV of the gap. At 300 K its coefficient is under 100 μV/K in size, so the carriers' own conduction of heat would leave a poor thermoelectric."]}, "run_times": {"this_property": ["r²SCAN+SOC single point with band energies, 7 runs (20 atoms, 36 k-points): from 25 s (bands at 8 k-points) to 64 s (bands at 69 k-points) on 16 vCPUs (Intel Xeon), summing to 5.2 min.", "Gaussian-process model of a hybrid's correction to the bands, 4 runs: 1 to 2 s each on 4 vCPUs (AMD EPYC), summing to 6 s.", "HSE06+SOC single point with band energies, 4 runs (20 atoms, 18 k-points, light settings): from 2.0 min to 4.8 min (both of those: bands at 12 k-points) on 16 vCPUs (Intel Xeon), summing to 13 min.", "BoltzTraP2, band interpolation and Boltzmann transport (20 atoms, 19 bands, 232 irreducible k-points): 5 s on 4 vCPUs (AMD EPYC).", "BoltzTraP2, band interpolation and search for valleys (20 atoms, 19 bands, 232 irreducible k-points): 2 s on 4 vCPUs (AMD EPYC).", "Together these used 5.0 vCPU-hours."]}}